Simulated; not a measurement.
{"formula": "FrAm2Cl8", "space_group": "C2/m", "property": "Bader charges", "method": {"name": "r²SCAN+rVV10, with Bader's analysis of the density", "program": "our DFT code", "known_error": "In our tests on over 100 crystals, our DFT code's and VASP's mean charges of an element differed by 0.01 e in the median, and by about 0.3 e at most, in perchlorates, where our DFT code's match a calculation with all the electrons."}, "notes": ["Sites are numbered by element in the order of the structure's list, and are given only where an element's atoms differ by 0.05 e or more.", "A Bader charge is not an oxidation state: in a salt it's usually smaller, and in an alloy it also counts how the atoms share the space.", "Our own script averages the atoms' charges, and gives any maximum of the density on a bond between two like atoms of a non-metal or metalloid to those atoms.", "Electrons between the atoms, as in an electride, count as an atom's unless the density has a maximum there.", "The values leave out spin–orbit coupling.", "The remaining notes are on the crystal's structure and ground state.", "Nearly all the compounds of Am and Fr from which the hull is built are copies of like elements' compounds, so a missing competing phase is likelier than usual.", "A partly filled 5f shell has several states in r²SCAN, and a calculation can end in one that is up to 0.1 eV per atom above the lowest, with another gap and another ranking of the magnetic orders. In our tests against measurement, r²SCAN bound trivalent americium too weakly, by about 0.8 eV for each Am atom, and tetravalent by 0.4. So it can make americium divalent where it really isn't.", "The ground state's moments on americium are the spins alone, without the orbital moments that spin–orbit coupling brings. In trivalent americium, the usual kind, the orbital moment cancels the spin, so americium may really have no moment.", "r²SCAN+rVV10 can give a metal moments that are too large, or that the real one lacks, and can choose the wrong order."], "caution": "The crystal's structure or ground state is in some doubt; see the notes after the results.", "values": {"mean_charges_e": {"Fr": 0.89, "Am": 2.11, "Cl": -0.64}, "charges_of_unlike_sites_e": {"Cl1": -0.67, "Cl2": -0.59, "Cl3": -0.65}, "mean_basin_volumes_Å3": {"Fr": 37.7, "Am": 18.3, "Cl": 27.7}}, "structure": {"cell": {"a": 8.492, "b": 13.056, "c": 5.4, "beta": 98.71}, "sites": [["Fr", "2a", 0, 0, 0], ["Am", "4h", 0, 0.3234, 0.5], ["Cl", "4g", 0, 0.2689, 0], ["Cl", "4i", 0.4106, 0, 0.2259], ["Cl", "8j", 0.1909, 0.1401, 0.565]], "relaxed_in": "r²SCAN+rVV10", "starting_structure": "a guess, made by putting other elements into another crystal's structure, with its cell estimated from like compounds, by learned potentials and a fit to DFT's volumes"}, "ground_state": {"method": "r²SCAN+rVV10", "program": "our DFT code", "energy_above_hull_meV_per_atom": 20, "magnetic_order": "ferromagnetic"}, "notes_on_the_results": {"notes": ["The remaining notes are on the crystal's structure and ground state.", "The ground state's Fermi level lies about 0.2 eV below a gap of about 0.3 eV, with 1 hole between them for every 11 atoms. r²SCAN puts the filled 5f levels of americium too high and the empty ones too low, which can close a gap, and then makes its magnetic order unreliable. Such salts are usually insulators, so the real crystal may well have a gap.", "Spin–orbit coupling takes the ground state's density of states at the Fermi level from 0.64 to 0.85 per eV per atom. So large a change may come from a sharp peak, and is then unreliable."]}, "run_times": {"this_property": ["Our DFT code, r²SCAN+rVV10 single point with Bader charges (11 atoms, 324 k-points, spin-polarised): 3.0 min on 16 vCPUs (Intel Xeon)."]}}